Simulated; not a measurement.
{"formula": "TiCoNiGe", "space_group": "F-43m", "property": "magnetic moments under pressure", "method": {"name": "r²SCAN, from cells of slightly less and more volume with the shape and atoms relaxed, at 0 K", "program": "dft", "known_error": "In our tests of r²SCAN on three strongly magnetic metals, the net moment's fall with pressure was within 12% of the measured one in two of them, but three times too small in YFe₂, and in 29 crystals whose d ln m/d ln V was 1 or more, another meta-GGA found no magnetic order in half, and typically differed by a factor of two in the rest."}, "notes": ["The remaining notes are on the crystal's structure and ground state.", "r²SCAN puts the magnetic metals Cr, Fe and Co too low in energy beside many of their compounds, so one that has been made can seem unstable, most of all where that element is among its competing phases.", "r²SCAN can give a metal moments that are too large, or that the real one lacks, and can choose the wrong order."], "caution": "The crystal's structure or ground state is in some doubt; see the notes after the results.", "structure": {"cell": {"a": 5.832}, "sites": [["Ti", "4a", 0, 0, 0], ["Co", "4c", 0.25, 0.25, 0.25], ["Ni", "4d", 0.75, 0.75, 0.75], ["Ge", "4b", 0.5, 0.5, 0.5]], "relaxed_in": "r²SCAN", "starting_structure": "a calculated one from the Open Quantum Materials Database"}, "values": {"log_moment_slope_with_log_volume": 1.3, "hydrostatic_bulk_modulus_GPa": 183}, "ground_state": {"method": "r²SCAN", "program": "dft", "energy_above_hull_meV_per_atom": 119, "magnetic_order": "antiferromagnetic"}, "notes_on_the_results": {"notes": ["With 2% less and more volume (steps of 0.02 in ln V), and the shape and atoms relaxed, in the same magnetic order, the pressure changes by +3.83 and −3.49 GPa, which is a bulk modulus of 183 GPa.", "The integral of the spin density's size, which is 0.46 μB per atom, changes by −2.66% when squeezed and by +2.54% when stretched, so d ln m/d ln V is 1.30.", "The remaining notes are on the crystal's structure and ground state.", "In its magnetic order, a distortion strains the crystal by up to 0.6% and shifts atoms by up to 0.03 Å, which is averaged out in the structure that is given."]}, "run_times": {"this_property": ["r²SCAN relaxation in a fixed cell, 5 runs (8 atoms, 864 k-points, spin-polarised): from 15 s (1 step) to 35 s (4 steps) on 16 vCPUs, summing to 2.2 min."]}}